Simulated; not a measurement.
{"formula": "LaIr2PdAl4", "space_group": "R-3m", "property": "orbital make-up of the electronic states", "method": {"name": "r²SCAN, with Löwdin's projections of the states", "program": "our DFT code", "known_error": "In our tests on 61 crystals, our DFT code and VASP agreed within 0.05 eV on a centre and 1 point on a share nine times in ten, but another choice of orbitals often changes a share by 10 to 60% of itself, and typically moves a centre by 0.1 eV, or by 0.3 for an early metal's d and 0.7 for a metal's p."}, "notes": ["Our DFT code projects the states on free atoms' orbitals, made orthogonal by Löwdin's method, and our own script averages over energy, so counts and shares are approximate.", "A shell's centre is the mean energy of the middle 80% of its filled states, over all its element's atoms, and its marks are the means around their 10% and 90% points. Its count includes its share of the bonds, so a formally empty shell has one too.", "Energies are from the Fermi level, and states are counted down to −12 eV, or −17 for La 5d and Al 3p. A shell may have gaps between its marks, so its centre is a mean and needn't be a level. Weight in a distant band can pull a mark far out, and the centre too.", "Densities of states are of both spins, and are converged to about 5%, except beside narrow peaks and in dips. Those at the Fermi level are averaged over about 0.1 eV, so beside a steep edge they take in its tail.", "The rest of the states lies in shells that aren't named, such as most elements' outer s, or in no orbital, as between the atoms. Most metals' empty p shells aren't projected on, so their neighbours' counts and shares take in part of that weight.", "The d shell of La is wide enough to take in part of the neighbours' states, so its weight in the filled states and at the Fermi level can be too high.", "The f shell of La is empty in the free atom, so its count is mixed in from other states, and its weight in the filled states and at the Fermi level depends much on the projection.", "These states are calculated without spin–orbit coupling, which would split Ir 5d."], "structure": {"cell": {"a": 4.232, "c": 27.319}, "sites": [["La", "3a", 0, 0, 0], ["Ir", "6c", 0, 0, 0.2291], ["Pd", "3b", 0, 0, 0.5], ["Al", "6c", 0, 0, 0.1318], ["Al", "6c", 0, 0, 0.4081]], "relaxed_in": "r²SCAN", "starting_structure": "a calculated one from the Alexandria database"}, "values": {"filled_shells": {"La 5d": {"electrons_per_atom": 2.2, "centre_eV": -1.88, "lower_mark_eV": -5.0, "upper_mark_eV": -0.4}, "La 4f": {"electrons_per_atom": 0.1, "centre_eV": -1.45, "lower_mark_eV": -3.9, "upper_mark_eV": -0.2}, "Ir 5d": {"electrons_per_atom": 8.2, "centre_eV": -3.17, "lower_mark_eV": -5.6, "upper_mark_eV": -1.5}, "Pd 4d": {"electrons_per_atom": 9.3, "centre_eV": -4.65, "lower_mark_eV": -6.8, "upper_mark_eV": -2.5}, "Al 3p": {"electrons_per_atom": 2.1, "centre_eV": -3.93, "lower_mark_eV": -8.0, "upper_mark_eV": -0.9}}, "states_at_the_fermi_level_per_eV_per_atom": 0.38, "mean_states_per_eV_per_atom_in_ranges_from_the_fermi_level": {"−1.5 to 0 eV": 0.39, "−0.3 to 0 eV": 0.28, "0 to 0.3 eV": 0.47, "0 to 1.5 eV": 0.47}, "shares_at_the_fermi_level_percent": {"Al 3p": 31, "La 5d": 24, "Ir 5d": 24, "Pd 4d": 5, "La 4f": 4, "the rest": 12}, "states_at_the_fermi_level_per_eV_per_atom_of_its_element": {"La 5d": 0.73, "La 4f": 0.11, "Ir 5d": 0.36, "Pd 4d": 0.14, "Al 3p": 0.24}}, "ground_state": {"method": "r²SCAN", "program": "our DFT code", "energy_above_hull_meV_per_atom": 75, "magnetic_order": "none"}, "notes_on_the_results": {"notes": ["Within 1.5 eV of the Fermi level the density of states, per eV and atom and averaged over about 0.1 eV, is highest (0.66) at +0.80 eV. Within 1.5 eV of the Fermi level it is lowest (0.27) at −0.15 eV."]}, "run_times": {"this_property": ["Our DFT code, r²SCAN single point with density of states (8 atoms, 10×10×10 k-mesh, 18×18×18 k-mesh for the density of states): 17 s on 16 vCPUs (AMD EPYC)."]}}